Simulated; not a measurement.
{"formula": "C9H9N5O", "space_group": "P-1", "property": "refractive index and optical absorption", "method": {"name": "r²SCAN+rVV10 by independent particles, moved to HSE06's gap, without excitons, local fields, phonons or spin–orbit coupling", "program": "dft", "known_error": "In our tests on three crystals of molecules or rare-gas atoms the refractive index was 6 to 9% too high, partly because their relaxed cells are denser than the measured ones."}, "notes": ["Local fields, which are strong in a molecule or a molecular ion, would lower the index most along its bonds, and can halve the birefringence, though they hardly changed a carbonate's.", "The onsets rest on HSE06's gap, which is too narrow in such crystals, and leave out excitons, which lower a real edge and so take back much of that error, or reverse it. In our two tests, that gap lay 0.3 and 0.4 eV above the measured edge of absorption.", "Coordinates of k are in the reciprocal axes of the conventional cell."], "caution": "The crystal's structure or ground state is in some doubt; see the notes after the results.", "values": {"refractive_index_at_long_wavelengths": 1.95, "electronic_permittivity": 3.81, "refractive_index_at_589_nm": 2.15, "refractive_index_at_589_nm_by_polarisation": {"at 28° from b": 1.56, "at 18° from a": 2.03, "at 28° from c": 2.7}, "birefringence_at_long_wavelengths": 0.815, "birefringence_at_589_nm": 1.137, "abbe_number": null, "onset_of_direct_absorption_at_1_per_μm_eV": 2.56, "onset_above_band_gap_eV": 0.09, "onset_of_direct_absorption_at_10_per_μm_eV": 3.0, "direct_absorption_at_589_nm_per_μm": 0, "efficiency_of_an_ideal_solar_cell_0.5_μm_thick_by_direct_absorption_percent": 11.4}, "structure": {"cell": {"a": 6.36, "b": 7.436, "c": 10.064, "alpha": 77.65, "beta": 81.09, "gamma": 69.91}, "sites": [["C", "2i", 0.0388, 0.2037, 0.3938], ["C", "2i", 0.0529, 0.0947, 0.1832], ["C", "2i", 0.0716, 0.8193, 0.7079], ["C", "2i", 0.0637, 0.6094, 0.1683], ["C", "2i", 0.136, 0.6235, 0.2938], ["C", "2i", 0.2734, 0.1381, 0.3877], ["C", "2i", 0.2865, 0.028, 0.1763], ["C", "2i", 0.3815, 0.5597, 0.2745], ["C", "2i", 0.3953, 0.0488, 0.2793], ["H", "2i", 0.0338, 0.9219, 0.8959], ["H", "2i", 0.1787, 0.3747, 0.945], ["H", "2i", 0.2536, 0.7693, 0.7002], ["H", "2i", 0.2642, 0.3496, 0.7779], ["H", "2i", 0.2645, 0.6498, 0.5032], ["H", "2i", 0.3561, 0.158, 0.4673], ["H", "2i", 0.3835, 0.958, 0.0921], ["H", "2i", 0.4173, 0.5317, 0.9043], ["H", "2i", 0.4225, 1.0061, 0.7249], ["O", "2i", 0.4832, 0.443, 0.647], ["N", "2i", 0.0026, 0.6983, 0.3945], ["N", "2i", 0.0933, 0.708, 0.4989], ["N", "2i", 0.1528, 0.3337, 0.8604], ["N", "2i", 0.2377, 0.5426, 0.0821], ["N", "2i", 0.4292, 0.5117, 0.1491]], "relaxed_in": "r²SCAN+rVV10", "starting_structure": "a measured one from the Crystallography Open Database"}, "ground_state": {"method": "r²SCAN+rVV10", "program": "dft", "energy_above_hull_meV_per_atom": 243, "magnetic_order": "none"}, "notes_on_the_results": {"notes": ["Every transition is moved up by 0.76 eV, which makes the least direct gap 2.47 eV, as in HSE06. That is also its band gap.", "The transition across r²SCAN+rVV10's least direct gap, at the zone-boundary point k = (0.5, 0.5, 0.5), is forbidden or nearly so: its Kane energy 2|p|²/m is under 0.01 eV. The first transition at that point whose mean Kane energy is 1 eV or more lies 0.79 eV higher.", "Some polarisation reaches 1 per μm at 2.51 eV, and at 2.68 eV all of them do, a spread of 0.17 eV. The first polarisation lies at 23° from c and the last at 15° from b, 82° apart.", "Up to 9 eV, the mean ε₂, smoothed by 0.1 eV, has 5 peaks, of which the lowest in energy and the most prominent are 11 at 3.3 eV, 2.1 at 5.5 eV, 3.5 at 6.0 eV and 3.3 at 6.6 eV.", "The mean index rises by 0.3384 from 656 to 486 nm, for an Abbe number of 3.4, which doesn't count, since the crystal absorbs at or near those wavelengths.", "Sunlight (AM1.5G) offers 6.6 mA/cm² above the band gap of 2.47 eV, of which a film 500 nm thick on a mirror, with no reflection at its front, absorbs 5.7. With only the radiative loss of a perfect absorber with that gap, a film's efficiency would be 11.4%.", "The remaining notes are on the crystal's structure and ground state.", "In our tests on crystals of molecules, so narrow a gap in r²SCAN+rVV10 was typically 25 to 40% narrower than HSE06's, which may itself be too narrow."]}, "run_times": {"this_property": ["HSE06 single point with band energies (48 atoms, 24 k-points, bands at 4 k-points): 23 s on 32 vCPUs (Intel Xeon).", "r²SCAN+rVV10 single point with independent-particle optics (48 atoms, 48 k-points, 12-point k-mesh for the optics, 186 bands, k·p interpolation between the k-points): 30 s on 16 vCPUs (Intel Xeon).", "r²SCAN+rVV10 single point with independent-particle optics (48 atoms, 48 k-points, 1 k-point for the optics, 61 empty bands): 30 s on 16 vCPUs (Intel Xeon).", "Together these used 28 vCPU-minutes."]}}